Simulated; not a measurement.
{"formula": "C14H10Br2HgN4S2", "space_group": "C2/c", "property": "band gap under pressure", "method": {"name": "r²SCAN+rVV10, from cells of slightly less and more volume with the shape and atoms relaxed, at 0 K", "program": "dft", "known_error": "In our tests of r²SCAN on nine mostly stiff crystals without moments, the gap's dE/d ln V was on average 1.0 eV from the measured one and its dE/dP 7 meV per GPa, though a soft crystal's error per GPa can be many times that."}, "notes": ["Its molecules, chains or layers are only weakly bound to one another, so the modulus, and any slope per GPa, is rough.", "The slopes leave out spin–orbit coupling, which can change them.", "The remaining notes are on the crystal's structure and ground state.", "The gap in r²SCAN+rVV10 is typically 20 to 30% too narrow, by our tests."], "caution": "Some of these results are doubtful; see the notes after them.", "values": {"gap_slope_with_pressure_meV_per_GPa": -75.0, "gap_slope_with_log_volume_eV": 0.99, "least_direct_gap_slope_with_log_volume_eV": 0.75, "hydrostatic_bulk_modulus_GPa": 13.2}, "structure": {"cell": {"a": 16.165, "b": 12.366, "c": 9.738, "beta": 117.42}, "sites": [["Hg", "4e", 0, 0.2438, 0.25], ["C", "8f", 0.031, 0.0943, 0.827], ["C", "8f", 0.0598, 0.1957, 0.8986], ["C", "8f", 0.1035, 0.4842, 0.2308], ["C", "8f", 0.1473, 0.3387, 0.1338], ["C", "8f", 0.1556, 0.4457, 0.6906], ["C", "8f", 0.2043, 0.4022, 0.095], ["C", "8f", 0.207, 0.4872, 0.6212], ["N", "8f", 0.0303, 0.2888, 0.8252], ["N", "8f", 0.0976, 0.3782, 0.2003], ["H", "8f", 0.0569, 0.0197, 0.8915], ["H", "8f", 0.0659, 0.4855, 0.7903], ["H", "8f", 0.1552, 0.3601, 0.7129], ["H", "8f", 0.2435, 0.3654, 0.0421], ["H", "8f", 0.2485, 0.4345, 0.5881], ["S", "8f", 0.1387, 0.1972, 0.0979], ["Br", "8f", 0.1307, 0.1789, 0.5072]], "relaxed_in": "r²SCAN+rVV10", "starting_structure": "a measured one from the Crystallography Open Database"}, "ground_state": {"method": "r²SCAN+rVV10", "program": "dft", "energy_above_hull_meV_per_atom": 319, "band_gap_eV": 2.93, "band_gap_with_spin_orbit_eV": 2.92, "magnetic_order": "none"}, "notes_on_the_results": {"notes": ["With 2% less and more volume (steps of 0.02 in ln V), and the shape and atoms relaxed, the pressure changes by +0.29 and −0.24 GPa, which is a bulk modulus of 13.2 GPa. Each 1% of volume changes a by 0.46%, b by 0.18% and c by 0.29%, and the angles too.", "The r²SCAN+rVV10 gap changes by −21 meV when squeezed and by +19 meV when stretched, so dE/d ln V is 0.99 eV and dE/dP is −75.0 meV per GPa.", "The least direct gap changes by −16 meV when squeezed and by +14 meV when stretched, so its dE/d ln V is 0.75 eV and its dE/dP is −56.6 meV per GPa.", "Its elastic constants didn't settle whether the structure is mechanically stable, and these results are for it with its symmetry kept.", "A slope of under 1 eV in the volume is within the method's error, so even its sign is unsure."]}, "run_times": {"this_property": ["r²SCAN+rVV10 relaxation in a fixed cell, 9 runs (66 atoms, 48 k-points): from 29 s (1 step) to 2.0 min (9 steps) on 16 vCPUs, summing to 12 min.", "r²SCAN+rVV10 single point with band energies, 3 runs (66 atoms, 12 k-points, bands at 36 k-points): 22 to 29 s each on 16 vCPUs (AMD EPYC), summing to 79 s.", "Together these used 3.5 vCPU-hours."]}}